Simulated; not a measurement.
{"subject": "Diffusion of one Ti adatom on monolayer MoS₂ under 1.5% of biaxial tension", "series": ["Adatoms on monolayer MoS₂ under 1.5% of biaxial tension, in which the adatom changes", "Ti adatoms on monolayer MoS₂, under strain, in which the biaxial strain changes"], "substrate": "The cell has Mo₁₆S₃₂ and one adatom, in 12.88 × 12.88 Å at 60°, and is 18.6 Å high. The sheet is free-standing, with no atom held, and its unstrained r²SCAN+rVV10 lattice constant is 3.172 Å. The clean slab was relaxed in each semilocal method, also from one random shake, which found nothing lower by over 0.02 eV.", "method": {"r²SCAN+rVV10": "Plane-wave PAW in the DFT code, with a cutoff of 450 eV (the middle of a smooth one), 2 × 2 k-points centred on Γ, Gaussian smearing of 0.01 eV extrapolated to zero, and a dipole correction. Spin is collinear, with a free moment. Each site and saddle is converged to 0.03 eV/Å on DFT's own forces, and each saddle's DFT curvature along its path is negative or nearly zero, unless a doubt says otherwise. Forces had an SCF tolerance of 1e-6 eV an atom, which is looser than the default. Each energy had the default, and the program's search for lower electronic states.", "rev-vdW-DF2": "Converged in the same way at its own lattice constant (-0.1%), with a cutoff of 420 eV. r²SCAN+rVV10's points didn't give its barriers, so it had a search of its own, from those paths.", "PBEsol": "Converged in the same way at its own lattice constant (-1.0%), with a cutoff of 420 eV. r²SCAN+rVV10's points didn't give its barriers, so it had a search of its own, from those paths.", "HSE06+D3(BJ)": "Single points on r²SCAN+rVV10's structures, at 420 eV, with the search for lower electronic states. D3 has its published weights, under which its coefficients can jump along a path, so the barriers are HSE06's without it. Only each route's highest saddle was repeated.", "search": "The learned potential PET-MAD-S v1.6.0, corrected to this case's 46 r²SCAN+rVV10 points, proposed the structures. From 6 unlike places it found 3 sites and traced 4 paths between sites. Exchange with the surface's atoms isn't covered. Every energy here is DFT's, but which sites a saddle joins, and the stability of each point in other directions, rest on that corrected potential.", "left_out": "The energies have no zero-point or thermal part, and no spin–orbit coupling. The cell is neutral, and the surface has no defects but those named."}, "known_errors": ["Against 87 measured barriers on flat faces, mostly of metals, r²SCAN+rVV10's median error is 26% (0.08 eV), more often too high than too low, which misses our mark of 20%. Between cases that share an adatom or a substrate and differ by over 0.1 eV, it has the right order in 169 of 186 pairs, with a mean error of 47% of the mean difference. The measurements have errors too, and those of different laboratories sometimes differ severalfold. Only 9 of them aren't on metals (Ge(001), Si(001), TiO2(110), graphene), and there the median error is 31% (0.09 eV), or 26% in PBEsol.", "Against 26 measured adsorption energies of metal atoms, nearly all on metals, r²SCAN+rVV10's median error is 26% (0.53 eV; always guessing the measured median gives 15%), and it binds too strongly in 21. That misses our mark of 10%.", "A harder search from other starts, begun on another potential, was made for 10 random cases of this sort. It changed 1 of 8 barriers by over 0.03 eV (+0.03 eV), and 1 more had a value in only one of the searches. Rearranged structures are only met by chance, and it met one over 0.1 eV below the usual search's lowest in none of those cases. In one its lowest site was 0.4 eV (15%) higher.", "In 5 random cases on sheets, a wider cell changed barriers by a mean of 0.01 eV (2% of their mean size) and at most 0.02 eV, and adsorption energies by a mean of 0.03 eV (1% of their mean size) and at most 0.08 eV. In 1 case the larger cell gave no barrier."], "meanings": "An adsorption energy is from the clean slab and the free atom, and is negative where the atom binds. A barrier for hopping is the highest saddle on the lowest route that was found from the adatom's lowest site to a copy of it, less that site's energy. A structure counts as rearranged, and not as a site, if an atom of the slab has left its place, or if the adatom lies over 2 Å below where it would touch the slab from above (by covalent radii).", "doubts": ["Some of these results are doubtful; see the notes after them."], "energies_eV": {"barrier for hopping, in the easiest direction": {"r²SCAN+rVV10": 0.495, "rev-vdW-DF2": 0.683, "PBEsol": 0.708, "HSE06": 0.409}, "adsorption energy": {"r²SCAN+rVV10": -2.541, "rev-vdW-DF2": -2.996, "PBEsol": -3.323, "HSE06+D3(BJ)": -2.583}, "adsorption energy in the rearranged structure": {"r²SCAN+rVV10": -3.159}}, "agreement_between_methods": ["The barrier for hopping spans 0.299 eV among these 4 methods, or 52% of their mean size.", "The adsorption energy spans 0.782 eV among these 4 methods, or 27% of their mean size.", "They agree on the sign of each energy that more than one of them gives."], "routes_in_r²SCAN+rVV10": {"barrier for hopping, in the easiest direction": "Routes of this height span the whole plane. On the corrected potential one of them has 2 moves, of 1.9 and 1.9 Å, and advances by (-1.6, -2.8) Å."}, "sites_and_saddles_in_r²SCAN+rVV10": {"lowest site": {"place": "the site above Mo", "nearest_neighbours_A": "2 S at 2.33, 1 S at 2.36, 1 Mo at 2.96", "height_over_the_clean_slab's_outermost_atom_A": 1.4, "most_displaced_atom_of_the_slab": "S, by 0.12 Å", "adatom's_Bader_charge_e": 1.24, "adatom's_Hirshfeld_moment_muB": 2.0, "cell's_moment_muB": 4.0, "highest_filled_and_lowest_empty_level_at_the_sampled_k_points_from_the_vacuum_eV": {"r²SCAN+rVV10": [-3.88, -3.6], "HSE06+D3(BJ)": [-3.91, -3.3]}, "atoms_around_the_adatom_A": "Ti 0.00 0.00 0.00; S 0.03 -1.93 -1.30; S -1.66 0.99 -1.30; S 1.64 0.95 -1.40; Mo 0.03 0.02 -2.96; S -3.23 -1.86 -1.39; S 3.24 -1.86 -1.40; S 0.01 3.74 -1.40"}, "saddle of the hop": {"energy_over_the_lowest_site_eV": 0.495, "place": "0.7 Å from a hexagon's centre", "nearest_neighbours_A": "2 S at 2.31, 1 S at 2.87, 1 Mo at 3.23", "height_over_the_clean_slab's_outermost_atom_A": 1.51, "most_displaced_atom_of_the_slab": "S, by 0.14 Å", "adatom's_Bader_charge_e": 1.12, "adatom's_Hirshfeld_moment_muB": 2.25, "cell's_moment_muB": 4.0, "highest_filled_and_lowest_empty_level_at_the_sampled_k_points_from_the_vacuum_eV": {"HSE06+D3(BJ)": [-3.7, -3.41]}, "adatom's_rough_share_of_the_motion_along_the_path": 0.93, "atoms_around_the_adatom_A": "Ti 0.00 0.00 0.00; S -1.07 -1.40 -1.50; S 0.68 1.62 -1.50; S 2.14 -1.24 -1.46; Mo -0.98 0.57 -3.02; S -2.60 1.50 -1.47; Mo 0.59 -2.23 -3.05; Mo 2.23 0.61 -3.05"}, "other site 1": {"energy_over_the_lowest_site_eV": 0.055, "place": "a hexagon's centre", "nearest_neighbours_A": "2 S at 2.20, 1 S at 2.21", "height_over_the_clean_slab's_outermost_atom_A": 1.05, "most_displaced_atom_of_the_slab": "S, by 0.20 Å", "adatom's_Bader_charge_e": 1.39, "adatom's_Hirshfeld_moment_muB": 0.0, "highest_filled_and_lowest_empty_level_at_the_sampled_k_points_from_the_vacuum_eV": {"r²SCAN+rVV10": [-4.41, -3.83]}, "atoms_around_the_adatom_A": "Ti 0.00 0.00 0.00; S -1.73 -1.00 -0.92; S 0.00 2.00 -0.92; S 1.74 -1.00 -0.92; Mo -1.60 0.92 -2.57; Mo 1.60 0.92 -2.56; Mo 0.00 -1.85 -2.56; S -3.24 1.87 -1.06; S 0.00 -3.74 -1.06; S 3.24 1.87 -1.06"}, "other site 2": {"energy_over_the_lowest_site_eV": 0.18, "nearest_neighbours_A": "1 S at 2.22, 2 S at 2.33, 1 Mo at 2.62", "height_over_the_clean_slab's_outermost_atom_A": 0.96, "most_displaced_atom_of_the_slab": "S, by 0.74 Å", "adatom's_Bader_charge_e": 1.37, "adatom's_Hirshfeld_moment_muB": 1.09, "cell's_moment_muB": 2.0, "highest_filled_and_lowest_empty_level_at_the_sampled_k_points_from_the_vacuum_eV": {"r²SCAN+rVV10": [-4.37, -3.86]}, "atoms_around_the_adatom_A": "Ti 0.00 0.00 0.00; S 1.87 1.08 -0.51; S -1.97 0.81 -0.94; S -0.28 -2.11 -0.94; Mo -0.43 -0.25 -2.57; S -0.27 3.60 -0.92; S 2.99 -2.03 -0.92; Mo 1.39 2.67 -2.40; Mo 3.01 -0.14 -2.40; Mo -1.87 2.67 -2.49; Mo 1.38 -2.96 -2.49; S 1.32 0.76 -3.85; S -3.48 -2.01 -1.03"}, "rearranged structure": {"energy_over_the_lowest_site_eV": -0.617, "nearest_neighbours_A": "1 S at 2.13, 2 S at 2.47, 2 Mo at 2.65", "height_over_the_clean_slab's_outermost_atom_A": 0.4, "most_displaced_atom_of_the_slab": "S, by 1.65 Å, with its neighbours 1 Ti at 2.13 Å", "adatom's_Bader_charge_e": 1.44, "adatom's_Hirshfeld_moment_muB": 0.0, "highest_filled_and_lowest_empty_level_at_the_sampled_k_points_from_the_vacuum_eV": {"r²SCAN+rVV10": [-5.76, -4.37]}, "atoms_around_the_adatom_A": "Ti 0.00 0.00 0.00; S -1.65 -0.95 0.96; S 2.39 -0.47 -0.42; S 0.79 2.30 -0.42; Mo -0.81 1.45 -2.07; Mo 0.85 -1.42 -2.07; Mo -2.39 -1.38 -1.74; S -2.42 2.30 -0.47; S 0.78 -3.24 -0.47; Mo 2.40 1.39 -2.00; S -0.87 -0.50 -3.43; S -4.14 -0.43 -0.38; S -2.45 -3.37 -0.38"}}, "in_the_other_searches": {"rev-vdW-DF2": {"lowest site": {"place": "a hexagon's centre", "nearest_neighbours_A": "3 S at 2.21", "size_of_the_adatom's_moment_muB": 0.0}, "saddle of the easiest hop": {"nearest_neighbours_A": "1 S at 2.18, 1 S at 2.29, 1 S at 2.67, 1 Mo at 2.86", "size_of_the_adatom's_moment_muB": 1.24}}, "PBEsol": {"lowest site": {"place": "a hexagon's centre", "nearest_neighbours_A": "3 S at 2.19", "size_of_the_adatom's_moment_muB": 0.0}, "saddle of the easiest hop": {"nearest_neighbours_A": "1 S at 2.16, 1 S at 2.26, 1 S at 2.63, 1 Mo at 2.83", "size_of_the_adatom's_moment_muB": 1.19}}}, "clean_surface": {"band_edges_on_a_Γ_centred_3x3_mesh_from_the_vacuum_eV": {"r²SCAN+rVV10": [-6.05, -4.64], "HSE06+D3(BJ)": [-6.31, -4.5]}, "the_same_at_the_k_points_of_the_adatom's_runs,_which_can_miss_the_edges": {"r²SCAN+rVV10": [-6.05, -4.45], "HSE06+D3(BJ)": [-6.31, -4.27]}}, "free_atom": {"moment_muB": {"r²SCAN+rVV10": 4.0, "rev-vdW-DF2": 3.5, "PBEsol": 4.0, "HSE06+D3(BJ)": 2.0}, "note": "Each is that method's lowest state, while the real atom has 2 unpaired electrons (by ASE's table)."}, "notes_on_the_results": {"doubts": ["The search met a structure in which the atom has gone beneath the surface, or displaced or reacted with its atoms, and which is 0.62 eV lower in r²SCAN+rVV10, 0.65 eV lower in rev-vdW-DF2 and 0.62 eV lower in PBEsol. So any barriers are those of a metastable adatom, and the barrier to that structure, which wasn't calculated, may be lower.", "In r²SCAN+rVV10 a path between sites that is lower than the hop leads down into a rearranged structure, on the corrected potential. It wasn't counted as a hop, so the atom may well sink or react before it hops, and no rates are given.", "In r²SCAN+rVV10 the saddle of the hop has partly filled or nearly touching levels, so the energy and moment there may depend on the cell and the k-mesh, and no polaron was sought.", "In rev-vdW-DF2 and PBEsol the spin differs between a site and its saddle. The barrier assumes that it changes freely, and a crossing of the two states elsewhere on the path could lie higher.", "The methods give the adatom unlike spins at its lowest site, with 2.0 μB in r²SCAN+rVV10, 0.0 μB in rev-vdW-DF2, 0.0 μB in PBEsol and 2.0 μB in HSE06+D3(BJ)."]}, "run_times": ["r²SCAN+rVV10 scan of a sheet's lattice constant in the DFT code (3 atoms): 13 s on 8 vCPUs (AMD EPYC).", "r²SCAN+rVV10 relaxation of a clean slab (48 atoms): 180 s on 16 vCPUs (AMD EPYC).", "search for sites and paths on the learned potential PET-MAD-S v1.6.0 (49 atoms): 52 s on 8 vCPUs (AMD EPYC).", "r²SCAN+rVV10 single points that steer the search in the DFT code, 4 runs (49 atoms): 91 to 299 s each on 16 vCPUs (AMD EPYC, Intel Xeon).", "search for sites and paths on the learned potential PET-MAD-S v1.6.0, corrected to the DFT points so far, 12 runs (49 atoms): 95 to 565 s each on 8 vCPUs (AMD EPYC).", "r²SCAN+rVV10 points that settle a minimum, and its search for lower states, in the DFT code, 4 runs (49 atoms): 308 to 1,188 s each on 16 vCPUs (AMD EPYC, Intel Xeon).", "r²SCAN+rVV10 points that settle a saddle, and its search for lower states, in the DFT code, 2 runs (49 atoms): 730 to 761 s each on 16 vCPUs (Intel Xeon).", "r²SCAN+rVV10 single point of a clean slab, with the search for lower states, in the DFT code (48 atoms): 331 s on 16 vCPUs (AMD EPYC 9755).", "r²SCAN+rVV10 states of a free atom in the DFT code (1 atoms): 146 s on 8 vCPUs (AMD EPYC).", "r²SCAN+rVV10 single point of a clean slab, for its band edges, in the DFT code (48 atoms): 10 s on 32 vCPUs (AMD EPYC).", "r²SCAN+rVV10 single points for the adatom's vibrations in the DFT code, 2 runs (49 atoms): 483 to 626 s each on 16 vCPUs (Intel Xeon).", "rev-vdW-DF2 scan of a sheet's lattice constant in the DFT code (3 atoms): 16 s on 8 vCPUs (AMD EPYC).", "rev-vdW-DF2 relaxation of a clean slab, 2 runs (48 atoms): 27 to 107 s each on 16 vCPUs (AMD EPYC 9755, Intel Xeon Platinum 8488C).", "rev-vdW-DF2 single point of a clean slab, with the search for lower states, in the DFT code (48 atoms): 84 s on 16 vCPUs (Intel Xeon).", "rev-vdW-DF2 states of a free atom in the DFT code (1 atoms): 72 s on 8 vCPUs (AMD EPYC).", "rev-vdW-DF2 points that settle a minimum, and its search for lower states, in the DFT code, 4 runs (49 atoms): 161 to 378 s each on 16 vCPUs (AMD EPYC, Intel Xeon).", "rev-vdW-DF2 points that settle a saddle, and its search for lower states, in the DFT code, 2 runs (49 atoms): 185 to 388 s each on 16 vCPUs (Intel Xeon).", "rev-vdW-DF2 single points that steer the search in the DFT code, 2 runs (49 atoms): 79 to 95 s each on 16 vCPUs (AMD EPYC).", "PBEsol scan of a sheet's lattice constant in the DFT code (3 atoms): 12 s on 8 vCPUs (AMD EPYC).", "PBEsol relaxation of a clean slab, 2 runs (48 atoms): 10 to 94 s each on 16 vCPUs (AMD EPYC 9755).", "PBEsol single point of a clean slab, with the search for lower states, in the DFT code (48 atoms): 43 s on 16 vCPUs (AMD EPYC 9755).", "PBEsol states of a free atom in the DFT code (1 atoms): 24 s on 8 vCPUs (AMD EPYC).", "PBEsol points that settle a minimum, and its search for lower states, in the DFT code, 4 runs (49 atoms): 103 to 219 s each on 16 vCPUs (AMD EPYC, Intel Xeon).", "PBEsol points that settle a saddle, and its search for lower states, in the DFT code, 2 runs (49 atoms): 111 to 191 s each on 16 vCPUs (AMD EPYC).", "PBEsol single points that steer the search in the DFT code, 2 runs (49 atoms): 80 to 100 s each on 16 vCPUs (Intel Xeon).", "HSE06+D3(BJ) single point of a clean slab, with the search for lower states, in the DFT code (48 atoms): 24 s on one H100.", "HSE06+D3(BJ) states of a free atom in the DFT code (1 atoms): 34 s on 8 vCPUs (AMD EPYC).", "HSE06+D3(BJ) single point of a clean slab, for its band edges, in the DFT code (48 atoms): 8 s on one H100.", "HSE06+D3(BJ) single points, with the search for lower states, in the DFT code (49 atoms): 88 s on one H100."]}